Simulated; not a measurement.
{"formula": "PrYbSe3", "space_group": "Cmcm", "property": "band gap", "method": {"name": "HSE06, without phonons or spin–orbit coupling", "program": "our DFT code", "known_error": "We have no test on such magnets, and in our tests on 44 magnetic insulators of 3d metals HSE06 missed the measured gap by 0.7 eV on average."}, "notes": ["Whether the gap is direct is judged in the zone of the magnetic cell, which is twice as large as the crystal's primitive cell and folds its bands.", "Real 4f levels can lie within the gap, and absorb light below it.", "HSE06 with spin–orbit coupling isn't set up here for magnets.", "Spin–orbit coupling, which is left out, splits a partly filled f shell, and may change this gap markedly.", "The remaining notes are on the crystal's structure and ground state.", "One compound that might be among its lowest competing phases, Pr₄Yb₁₁Se₂₂ (structure by analogy, space group C2/m, with 37 atoms in its primitive cell), went uncalculated, so the energy above the hull may be too low.", "Pr is calculated as trivalent, with its 4f electrons held in the core, so their moment and levels are left out. Its PAW file is pslibrary's, regenerated with an added f projector that was set by agreement with VASP.", "r²SCAN binds trivalent Yb too weakly, by about 0.6 eV for each Yb atom beyond its usual error, and divalent YbCl₂ by 0.4, in our tests against measurement. It also puts Yb's filled 4f levels too high, which narrows the gap of a compound of divalent Yb or closes it.", "The ground state's values with spin–orbit coupling are our DFT code's without it, plus the changes that VASP finds in r²SCAN, since our DFT code can't add it with our PAW files that hold 4f electrons in the core.", "r²SCAN+rVV10 can give a metal moments that are too large, or that the real one lacks, and can choose the wrong order."], "caution": "The crystal's structure or ground state is in some doubt; see the notes after the results.", "values": {"band_gap_eV": 1.1, "gap_type": "indirect", "least_direct_gap_eV": 1.2, "band_gap_with_spin_orbit_eV": null, "sizes_of_the_largest_moments_within_atomic_spheres_μB": {"Yb": 0.95}}, "structure": {"cell": {"a": 4.052, "b": 13.069, "c": 9.968}, "sites": [["Pr", "4c", 0, 0.2522, 0.25], ["Yb", "4a", 0, 0, 0], ["Se", "4c", 0, 0.9153, 0.25], ["Se", "8f", 0, 0.3553, 0.5643]], "relaxed_in": "r²SCAN+rVV10", "starting_structure": "a measured one from the Crystallography Open Database"}, "ground_state": {"method": "r²SCAN+rVV10", "program": "our DFT code", "energy_above_hull_meV_per_atom": 31, "band_gap_eV": 0.0, "band_gap_with_spin_orbit_eV": 0.0, "magnetic_order_without_the_4f_moments_of_Pr": "antiferromagnetic"}, "notes_on_the_results": {"notes": ["The structure was relaxed as a metal's, since r²SCAN+rVV10 leaves it no gap.", "The remaining notes are on the crystal's structure and ground state.", "With an open 4f shell on Yb, the crystal may really have a gap: in our tests r²SCAN left none in NaYbS₂, to which HSE06 gave 2.2 eV.", "Spin–orbit coupling takes the ground state's density of states at the Fermi level from 0.30 to 0.45 per eV per atom."]}, "run_times": {"this_property": ["Our DFT code, HSE06 single point with band energies, with its SCF unconverged, 2 runs (20 atoms, 36 k-points, bands at 7 k-points, spin-polarised): 2.8 to 3.0 min each on 32 vCPUs (AMD EPYC).", "Our DFT code, HSE06 single point with band energies, 2 runs (20 atoms, 36 k-points, bands at 7 k-points, spin-polarised): 67 to 68 min each on 32 vCPUs (AMD EPYC).", "Together these used 75 vCPU-hours."]}}